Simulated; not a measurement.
{"formula": "Fe4Rh5In", "space_group": "P4/mmm", "property": "magnetic moments under pressure", "method": {"name": "r²SCAN, from cells of slightly less and more volume with the shape and atoms relaxed, at 0 K", "program": "dft", "known_error": "In our tests of r²SCAN on three strongly magnetic metals, the net moment's fall with pressure was within 12% of the measured one in two of them, but three times too small in YFe₂, and in 29 crystals whose d ln m/d ln V was 1 or more, another meta-GGA found no magnetic order in half, and typically differed by a factor of two in the rest."}, "notes": ["The remaining notes are on the crystal's structure and ground state.", "r²SCAN puts the magnetic metals Cr, Fe and Co too low in energy beside many of their compounds, so one that has been made can seem unstable, most of all where that element is among its competing phases.", "r²SCAN can give a metal moments that are too large, or that the real one lacks, and can choose the wrong order."], "caution": "The crystal's structure or ground state is in some doubt; see the notes after the results.", "structure": {"cell": {"a": 3.004, "c": 15.577}, "sites": [["Fe", "2g", 0, 0, 0.096], ["Fe", "2g", 0, 0, 0.2893], ["Rh", "1c", 0.5, 0.5, 0], ["Rh", "2h", 0.5, 0.5, 0.1913], ["Rh", "2h", 0.5, 0.5, 0.3801], ["In", "1b", 0, 0, 0.5]], "relaxed_in": "r²SCAN", "starting_structure": "a calculated one from the Alexandria database"}, "values": {"log_moment_slope_with_log_volume": 0.33, "hydrostatic_bulk_modulus_GPa": 197}, "ground_state": {"method": "r²SCAN", "program": "dft", "energy_above_hull_meV_per_atom": 3, "magnetic_order": "antiferromagnetic"}, "notes_on_the_results": {"notes": ["With 2% less and more volume (steps of 0.02 in ln V), and the shape and atoms relaxed, in the same magnetic order, the pressure changes by +4.15 and −3.75 GPa, which is a bulk modulus of 197 GPa. Each 1% of volume changes a by 0.30% and c by 0.39%.", "The integral of the spin density's size, which is 1.94 μB per atom, changes by −0.66% when squeezed and by +0.65% when stretched, so d ln m/d ln V is 0.33.", "The remaining notes are on the crystal's structure and ground state.", "The ground state leaves out spin–orbit coupling, which is strong on Rh, and can change or remove the moments, and with them the order and any gap."]}, "run_times": {"this_property": ["r²SCAN relaxation in a fixed cell, 5 runs (20 atoms, 324 k-points, spin-polarised): from 53 s (3 steps) to 92 s (4 steps) on 16 vCPUs (Intel Xeon), summing to 5.7 min."]}}